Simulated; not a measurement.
{"formula": "ZnS", "space_group": "F-43m", "property": "the cohesive energy", "method": {"name": "diffusion Monte Carlo on cohesion, starting from the crystal as relaxed in r²SCAN", "program": "QMCPACK 4.4.0; Quantum ESPRESSO 7.5", "as_run": ["QMCPACK calculated the energy by diffusion Monte Carlo, with the nodes of LDA's orbitals, for the structure that r²SCAN relaxed, and moved no atom."], "by_quantity": ["cohesive energy: diffusion Monte Carlo"], "in_general": "Fixed-node diffusion Monte Carlo on LDA's orbitals with ccECP pseudopotentials, extrapolated from two supercells and two time steps, without vibrations or spin–orbit coupling. In our tests this set-up missed twelve simple crystals' measurements without zero-point energy (Goldzak et al., 2022) by 0.05 eV per atom on average and 0.12 at most. r²SCAN's average was 0.06. This set-up missed some compounds of Ti or later groups' metals by up to 0.8. Quantum ESPRESSO gives the crystal's orbitals and size corrections, and QMCPACK its energy. The free atoms are QMCPACK's on PySCF's orbitals, or PySCF's alone for H, Li, Be, Na and Mg. Our own scripts extrapolate the energies.", "caveats": ["The error is that of the walks' statistics and of the extrapolation from two supercells to an endless crystal, with an allowance for the fixed nodes and the pseudopotentials. That allowance, 0.06 eV per atom, mostly cancels between two forms of one formula. But a run scatters by about 0.02, or about its statistical error where that is larger, and such scatter doesn't cancel."]}, "notes": ["QMCPACK calculated the energy by diffusion Monte Carlo, with the nodes of LDA's orbitals, for the structure that r²SCAN relaxed, and moved no atom.", "The error is that of the walks' statistics and of the extrapolation from two supercells to an endless crystal, with an allowance for the fixed nodes and the pseudopotentials. That allowance, 0.06 eV per atom, mostly cancels between two forms of one formula. But a run scatters by about 0.02, or about its statistical error where that is larger, and such scatter doesn't cancel. The statistical error is a chosen aim, which longer walks would lower."], "structure": {"cell": {"a": 5.39}, "sites": [["Zn", "4a", 0, 0, 0], ["S", "4c", 0.25, 0.25, 0.25]], "relaxed_in": "r²SCAN", "starting_structure": "a measured one from the Crystallography Open Database"}, "values": {"cohesive_energy_by_diffusion_Monte_Carlo_in_eV_per_atom": 3.08, "correction_by_diffusion_Monte_Carlo_to_the_cohesive_energy_in_eV_per_atom": -0.11}, "notes_on_the_results": {"notes": ["Cohesive energy by diffusion Monte Carlo: 3.08 ± 0.09 eV per atom, from free atoms with the same pseudopotentials, without zero-point motion.", "r²SCAN itself gives 3.19 eV per atom, so the correction by diffusion Monte Carlo is −0.11 ± 0.09.", "The walks were in supercells of 8 and 24 atoms at a time step of 0.025 Ha⁻¹, and in the smaller at 0.05 too. Their cohesive energies were first corrected in LDA, by −0.205 and +0.093 eV per atom for their k-points, and by −0.868 and −0.289 for their size, after Kwee, Zhang and Krakauer (2008). The extrapolation to an endless crystal then changes the larger's by +0.046, and that to no time step by −0.042. The walks' statistics alone give an error of 0.045."], "on_the_method": {"uncertainty_of_the_calculation": {"cohesive energy": "0.09 eV per atom"}}}, "run_times": {"this_calculation": ["Quantum ESPRESSO, LDA ground states without and with the KZK finite-size correction (2 atoms, 288 k-points, 430 Ry cutoff): 2.7 min on 16 vCPUs (AMD EPYC)."]}}